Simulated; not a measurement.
{"formula": "Sc2(SeO3)3", "space_group": "P6_3/m", "property": "point defect", "of": {"defect": "F on O's site", "site": ["O", "12i", 0.1678, 0.7489, 0.5783]}, "method": {"name": "DD-RSH-CAM supercell at one k-point, with the atoms held where r²SCAN left them after a search in PBEsol, and corrected for its size", "program": "VASP 6.6.1, with our DFT code for the band gap and the permittivities, and pydefect 0.10.1 for the correction", "known_error": "Seventeen donors' levels were 0.19 eV from measured ones on average, but the six deeper than 0.1 eV were 0.4 off and the worst 1.7."}, "notes": ["Charges from +1 to −1 were calculated, in a supercell of 84 atoms whose images lie 11.2 Å apart. There, at one mean-value k-point, away from Γ, VASP relaxed twelve defect structures with PBEsol, and then, with r²SCAN, the best at each charge that the defect held. A relaxation stops, often at its first step in the second functional, once it is predicted to gain under 4 meV more in the first or 8 meV in the second, and that gain is counted. One that runs out of steps may have up to 50 meV left. The size correction (after Kumagai and Oba) uses a static permittivity of 7.5 to 9.1 by axis. Of two sites it is on the one that is lowest at a charge of +1, by 0.12 eV in PBEsol. Its other charges were started only there, and on another site its levels may differ.", "Only the nearest neighbours are listed, so longer bonds may be left out.", "In our tests on nine oxides of Zn, Cd or main-group metals, DD-RSH-CAM's gap was always wider than the measured one, by 0.7 eV on average. So this gap may be too wide, and levels may lie nearer one edge or both than is given.", "The remaining notes are on the crystal's structure and ground state.", "The gap in r²SCAN is typically 20 to 30% too narrow, by our tests."], "caution": "Some of these results are doubtful; see the notes after them.", "structure": {"cell": {"a": 8.187, "c": 7.671}, "sites": [["Sc", "4f", "1/3", "2/3", 0.0449], ["Se", "6h", 0.3018, 0.0319, 0.25], ["O", "6h", 0.1275, 0.509, 0.25], ["O", "12i", 0.1678, 0.7489, 0.5783]], "relaxed_in": "r²SCAN", "starting_structure": "a measured one from the Crystallography Open Database"}, "values": {"host_band_gap_eV": 7.99, "stable_charges": [1, 0, -1], "transition_levels": [{"charges": "+1/0", "above_valence_band_eV": 3.84, "below_conduction_band_eV": 4.15}, {"charges": "0/-1", "above_valence_band_eV": 5.01, "below_conduction_band_eV": 2.99}]}, "ground_state": {"method": "r²SCAN", "program": "our DFT code", "energy_above_hull_meV_per_atom": 0, "magnetic_order": "none"}, "notes_on_the_results": {"notes": ["VASP then ran DD-RSH-CAM on three of the defect's structures and on the perfect cell, with the atoms held. Those are the states that were stable in r²SCAN or might become so, and the hybrid hasn't tested any other charge. The valence-band top is the perfect cell's highest level, moved by r²SCAN's step from its k-point to the true top, and the gap of 8.0 eV is DD-RSH-CAM's by our DFT code. DD-RSH-CAM's share of exact exchange falls from 100% at short range to 31% at long range, which is the inverse of the crystal's electronic permittivity, and is half way between at 0.4 Å.", "As the Fermi level rises through the gap, the defect's charge goes from +1 to 0, then −1. (+1/0) lies 3.84 eV above the valence-band top and 4.15 eV below the conduction-band bottom. (0/−1) lies 5.01 eV above the valence-band top and 2.99 eV below the conduction-band bottom.", "Counting from the valence-band top, the study from r²SCAN's energies, in HSE06's gap of 5.7 eV, has (+1/0) at 2.71 eV; (0/−1) at 3.53 eV. That puts (+1/0) 3.01 eV and (0/−1) 2.18 eV below HSE06's conduction-band bottom.", "At a charge of +1, it has 1 Se at 1.92 Å and 1 Sc at 2.19 Å, where O had 1 Se at 1.68 Å and 1 Sc at 2.02 Å. At a charge of 0, with one unpaired electron and 66% of the atoms' spin on one Se, it has 1 Sc at 1.92 Å, where O had 1 Se at 1.68 Å and 1 Sc at 2.02 Å (of which 1 Se is now 2.55 Å away), and lies 0.4 Å off the site. At a charge of −1, it has 1 Sc at 1.95 Å, where O had 1 Se at 1.68 Å and 1 Sc at 2.02 Å (of which 1 Se is now 2.47 Å away), and lies 0.8 Å off the site, and one O atom has moved 0.9 Å away from the defect's site.", "At a charge of −1, DD-RSH-CAM leaves a force of 2.5 eV/Å, net of any in the perfect cell, on an atom, so that state might gain up to some tenths of an eV by relaxing.", "At a charge of −1 at least one starting structure didn't settle, or rearranged the whole cell, and is left out."]}, "run_times": {"this_property": ["Our DFT code, r²SCAN DFPT permittivity and Born charges with their ground state (28 atoms, 3×3×3 k-mesh, further k-points of its own for the field's response): 21 s on 16 vCPUs (AMD EPYC).", "Our DFT code, RPA@r²SCAN dielectric matrix at one q-point with its ground state (28 atoms, 1 k-point, 1,858 empty bands, 150 eV screening cutoff): 36 s on 16 vCPUs (AMD EPYC).", "Our DFT code, DD-RSH-CAM single point (28 atoms, 3×3×3 k-mesh): 80 s on 16 vCPUs (Intel Xeon 6975P-C).", "Our DFT code, DD-RSH-CAM's screened stand-in single point with band energies (28 atoms, 3×3×3 k-mesh, bands at 1 k-point): 3.0 min on 16 vCPUs (Intel Xeon).", "Our DFT code, r²SCAN single point (28 atoms, 3×3×3 k-mesh): 9 s on 4 vCPUs (Intel Xeon 6975P-C).", "Our DFT code, HSE06 single point with band energies (28 atoms, 3×3×3 k-mesh, bands at 1 k-point): 2.0 min on 16 vCPUs (Intel Xeon).", "Our DFT code, r²SCAN single point with band energies (28 atoms, 4×4×4 k-mesh, bands at 4 k-points): 30 s on 4 vCPUs (Intel Xeon).", "Our DFT code, r²SCAN DFPT Γ-point phonons, permittivity and Born charges with their ground state (28 atoms, 3×3×3 k-mesh, further k-points of its own for the field's response): 78 s on 16 vCPUs (AMD EPYC).", "pydefect, finite-size charge corrections, 13 runs: 2 to 3 s each on 4 vCPUs (AMD EPYC), summing to 30 s.", "Its runs, timed or not, include those on the perfect crystal, and the semilocal search for the defect's structures."]}}